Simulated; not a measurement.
{"formula": "K3Na2HgF9", "space_group": "P-3m1", "property": "electric field gradients and quadrupole couplings", "method": {"name": "r²SCAN", "program": "dft", "known_error": "These runs use the DFT code's usual PAW data, as the ground state did."}, "notes": ["The gradients are for atoms at rest. Vzz is the tensor's principal value of largest size. A coupling is the size of eQVzz/h, for the isotope's tabulated quadrupole moment Q (Stone, IAEA, INDC(NDS)-0833, 2021). A site's number counts its element's sites in the structure's order.", "Spin–orbit coupling is left out, which can move the gradients at and beside Hg. In our tests it moved some heavy elements' by next to nothing, and Bi's in Bi₂Se₃ by over half.", "We haven't compared a gradient at Hg with measurement, so the known error doesn't cover it.", "The gradients are those of the magnetic state, whose order, uneven filling of the orbitals or slight distortion can give a site a gradient or an asymmetry that the structure's symmetry forbids. Where it makes a site's atoms differ, the largest is given. An NQR line leaves out the hyperfine field of that order, which would split it.", "The remaining notes are on the crystal's structure and ground state.", "r²SCAN can choose the wrong magnetic order, or give one to a crystal that really has none."], "caution": "The crystal's structure or ground state is in some doubt; see the notes after the results.", "values": {"sites": {"K1": {"Vzz_1e21_V_per_m2": 1.34, "asymmetry": 0.0, "isotope": "39K", "quadrupole_coupling_size_MHz": 1.95, "highest_NQR_line_MHz": 0.976}, "K2": {"Vzz_1e21_V_per_m2": -0.89, "asymmetry": 0.0, "isotope": "39K", "quadrupole_coupling_size_MHz": 1.29, "highest_NQR_line_MHz": 0.647}, "Na": {"Vzz_1e21_V_per_m2": 0.198, "asymmetry": 0.0, "isotope": "23Na", "quadrupole_coupling_size_MHz": 0.499, "highest_NQR_line_MHz": 0.249}, "Hg": {"Vzz_1e21_V_per_m2": -3.75, "asymmetry": 0.0, "Vzz_axis": "along c", "isotope": "201Hg", "quadrupole_coupling_size_MHz": 35.1, "highest_NQR_line_MHz": 17.5}, "F1": {"Vzz_1e21_V_per_m2": -2.25, "asymmetry": 0.33}, "F2": {"Vzz_1e21_V_per_m2": 19.0, "asymmetry": 0.02}}}, "structure": {"cell": {"a": 6.09, "c": 7.603}, "sites": [["K", "1a", 0, 0, 0], ["K", "2d", "1/3", "2/3", 0.2561], ["Na", "2d", "1/3", "2/3", 0.8348], ["Hg", "1b", 0, 0, 0.5], ["F", "3e", 0.5, 0, 0], ["F", "6i", 0.1573, 0.8427, 0.6655]], "relaxed_in": "r²SCAN", "starting_structure": "a calculated one from the Alexandria database"}, "ground_state": {"method": "r²SCAN", "program": "dft", "energy_above_hull_meV_per_atom": 40, "magnetic_order": "ferromagnetic", "kind_of_order_is_decided_in_this_method": false}, "notes_on_the_results": {"notes": ["The remaining notes are on the crystal's structure and ground state.", "The magnetic order is undecided, since the lowest states are too close to rank with confidence.", "The Hg ions lie on a symmetry axis and, by a rough count from the net moment, may have their d level partly filled. Uniform strains that split it led to no clearly lower state, but no run started from a Jahn–Teller distortion that alternates from ion to ion. So r²SCAN could have missed a gap that needs such a distortion, or an order of the orbitals or charges.", "In r²SCAN, a gap as narrow as this crystal's is often half the real one, or less."]}, "run_times": {"this_property": ["r²SCAN single point with electric field gradients (15 atoms, 972 k-points, spin-polarised): 2.3 min on 16 vCPUs (Intel Xeon).", "r²SCAN single point with electric field gradients on a coarser k-mesh as a check (15 atoms, 448 k-points, spin-polarised): 38 s on 4 vCPUs (Intel Xeon).", "Together these used 39 vCPU-minutes."]}}